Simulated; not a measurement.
{"formula": "CaCl2·4H2O", "space_group": "P-1", "property": "band gap under pressure", "method": {"name": "r²SCAN+rVV10, from cells of slightly less and more volume with the shape and atoms relaxed, at 0 K", "program": "dft", "known_error": "In our tests of r²SCAN on nine mostly stiff crystals without moments, the gap's dE/d ln V was on average 1.0 eV from the measured one and its dE/dP 7 meV per GPa, though a soft crystal's error per GPa can be many times that."}, "notes": ["Its molecules, chains or layers are only weakly bound to one another, so the modulus, and any slope per GPa, is rough.", "The remaining notes are on the crystal's structure and ground state.", "The gap in r²SCAN+rVV10 is typically 20 to 30% too narrow, by our tests."], "structure": {"cell": {"a": 6.229, "b": 6.529, "c": 8.24, "alpha": 93.65, "beta": 96.1, "gamma": 110.53}, "sites": [["Ca", "2i", 0.0049, 0.3813, 0.2453], ["O", "2i", 0.1824, 0.6858, 0.4724], ["O", "2i", 0.2576, 0.2626, 0.0821], ["O", "2i", 0.239, 0.9876, 0.7739], ["O", "2i", 0.3013, 0.482, 0.7811], ["H", "2i", 0.185, 0.8251, 0.4346], ["H", "2i", 0.241, 0.2876, 0.9667], ["H", "2i", 0.2373, 0.1073, 0.083], ["H", "2i", 0.2374, 0.0558, 0.672], ["H", "2i", 0.3219, 0.4093, 0.6797], ["H", "2i", 0.3472, 0.7116, 0.5028], ["H", "2i", 0.4007, 0.0498, 0.8247], ["H", "2i", 0.4574, 0.5807, 0.8312], ["Cl", "2i", 0.2382, 0.7572, 0.093], ["Cl", "2i", 0.284, 0.2084, 0.4502]], "relaxed_in": "r²SCAN+rVV10", "starting_structure": "a calculated one from the Materials Project"}, "values": {"gap_slope_with_pressure_meV_per_GPa": 130, "gap_slope_with_log_volume_eV": -4.0, "least_direct_gap_slope_with_log_volume_eV": -4.0, "hydrostatic_bulk_modulus_GPa": 30.9}, "ground_state": {"method": "r²SCAN+rVV10", "program": "dft", "energy_above_hull_meV_per_atom": 0, "band_gap_eV": 5.87, "magnetic_order": "none"}, "notes_on_the_results": {"notes": ["With 2% less and more volume (steps of 0.02 in ln V), and the shape and atoms relaxed, the pressure changes by +0.65 and −0.58 GPa, which is a bulk modulus of 30.9 GPa. Each 1% of volume changes a by 0.42%, b by 0.33% and c by 0.33%, and the angles too.", "The r²SCAN+rVV10 gap changes by +81 meV when squeezed and by −80 meV when stretched, so dE/d ln V is −4.00 eV and dE/dP is 129.7 meV per GPa.", "The gap stays direct, so the least direct gap has nearly the same slope."]}, "run_times": {"this_property": ["r²SCAN+rVV10 relaxation in a fixed cell, 9 runs (30 atoms, 120 k-points): from 7 s (1 step) to 38 s (5 steps) on 16 vCPUs, summing to 2.9 min.", "r²SCAN+rVV10 single point with band energies, 3 runs (30 atoms, 40 k-points): from 5 s (bands at 36 k-points) to 6 s (bands at 76 k-points) on 16 vCPUs (AMD EPYC), summing to 16 s.", "Together these used 50 vCPU-minutes."]}}